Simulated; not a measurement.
{"formula": "Lu2V2O7", "space_group": "P1", "property": "orbital make-up of the electronic states", "method": {"name": "r²SCAN+U (U = 1 eV on V), with Löwdin's projections of the states", "program": "our DFT code", "known_error": "In our tests on eleven compounds of Cr to Ni, VASP's U, which acts on other orbitals than our DFT code's, gave the d states 1 to 9 points more of the valence edge, in one made the lowest empty state another band's, and moved the d states' centre up by up to 0.4 eV and the anion's p down by up to 0.6 in the five where those were compared, while another choice of orbitals often changes a share by 10 to 60% of itself."}, "notes": ["Our DFT code projects the states on free atoms' orbitals, made orthogonal by Löwdin's method, and our own script averages over energy, so counts and shares are approximate.", "A shell's centre is the mean energy of the middle 80% of its filled states, over all its element's atoms, and its marks are the means around their 10% and 90% points. Its count includes its share of the bonds, so a formally empty shell has one too.", "What a shell has below the lowest energy that is counted, as in the 2s bands of N, O and F, is left out, so its count can be short.", "Energies are from the valence-band top, and states are counted down to −12 eV. A shell may have gaps between its marks, so its centre is a mean and needn't be a level. Weight in a distant band can pull a mark far out, and the centre too.", "The U lowers the filled states of the shell that it acts on and raises the empty ones, so these figures depend on its size.", "The shares of the highest filled and the lowest empty state are means over any states that are degenerate with them. Those within 0.3 eV can differ, since a flatter band nearby can outweigh that state.", "The rest of the states lies in shells that aren't named, such as most elements' outer s, or in no orbital, as between the atoms. Most metals' empty p shells aren't projected on, so their neighbours' counts and shares take in part of that weight.", "The d shell of Lu is wide enough to take in part of the neighbours' states, so its weight in the filled states can be too high.", "r²SCAN puts Lu's filled 4f levels too high, so their centre is too shallow.", "These states are calculated without spin–orbit coupling, which would split Lu 4f.", "The remaining notes are on the crystal's structure and ground state.", "The crystal's structure is within 0.1 Å of space group P-1.", "In our tests on oxides, the gap in r²SCAN with a U missed measured ones by 0.5 eV on average, and was about as often too wide as too narrow.", "r²SCAN+U can choose the wrong magnetic order, or give one to a crystal that really has none.", "With a U, an order of the d orbitals can distort a crystal far more than it really does."], "caution": "The crystal's structure or ground state is in some doubt; see the notes after the results.", "values": {"filled_shells": {"Lu 5d": {"electrons_per_atom": 1.2, "centre_eV": -5.14, "lower_mark_eV": -6.3, "upper_mark_eV": -3.4}, "Lu 4f": {"electrons_per_atom": 14.0, "centre_eV": -3.97, "lower_mark_eV": -4.5, "upper_mark_eV": -3.4}, "V 3d": {"electrons_per_atom": 3.0, "centre_eV": -4.3, "lower_mark_eV": -6.4, "upper_mark_eV": -0.2}, "O 2p": {"electrons_per_atom": 4.9, "centre_eV": -4.69, "lower_mark_eV": -6.3, "upper_mark_eV": -3.0}}, "shares_within_0.3_eV_of_the_valence_band_top_percent": {"V 3d": 76, "O 2p": 20, "Lu 5d": 2, "the rest": 2}, "shares_within_0.3_eV_of_the_conduction_band_bottom_percent": {"V 3d": 68, "O 2p": 24, "Lu 5d": 4, "the rest": 3}, "shares_of_the_highest_filled_state_percent": {"V 3d": 73, "O 2p": 24, "Lu 5d": 1, "Lu 4f": 1, "the rest": 2}, "shares_of_the_lowest_empty_state_percent": {"V 3d": 69, "O 2p": 19, "Lu 5d": 8, "the rest": 4}, "other_spins_edge_below_the_valence_band_top_eV": 2.58, "other_spins_edge_above_the_conduction_band_bottom_eV": 0.69, "top_and_bottom_have_opposite_spins": false}, "structure": {"cell": {"a": 5.667, "b": 7.197, "c": 8.057, "alpha": 84.3, "beta": 81.08, "gamma": 70.83}, "sites": [["Lu", "1a", 0, 0, 0], ["Lu", "1a", 0.0175, 0.4924, 0.5005], ["Lu", "1a", 0.6219, 0.8105, 0.8109], ["Lu", "1a", 0.64, 0.3031, 0.3127], ["V", "1a", 0.0523, 0.4843, 0.0976], ["V", "1a", 0.0926, 0.9655, 0.5633], ["V", "1a", 0.5417, 0.3391, 0.7522], ["V", "1a", 0.5778, 0.8231, 0.2194], ["O", "1a", 0.2412, 0.9524, 0.7467], ["O", "1a", 0.2643, 0.4499, 0.2603], ["O", "1a", 0.3076, 0.4206, 0.9065], ["O", "1a", 0.3347, 0.8804, 0.4043], ["O", "1a", 0.3751, 0.8512, 0.0591], ["O", "1a", 0.3978, 0.3476, 0.5732], ["O", "1a", 0.7085, 0.0951, 0.8165], ["O", "1a", 0.709, 0.5104, 0.7255], ["O", "1a", 0.7201, 0.0097, 0.2338], ["O", "1a", 0.7596, 0.5721, 0.3053], ["O", "1a", 0.8716, 0.737, 0.0092], ["O", "1a", 0.9143, 0.2884, 0.0838], ["O", "1a", 0.9286, 0.7866, 0.5938], ["O", "1a", 0.9301, 0.2119, 0.4943]], "relaxed_in": "r²SCAN+U (U = 1 eV on V)", "starting_structure": "a calculated one from the Alexandria database"}, "ground_state": {"method": "r²SCAN+U", "program": "our DFT code", "energy_above_hull_meV_per_atom": 58, "magnetic_order": "ferromagnetic", "kind_of_order_is_decided_in_this_method": false}, "notes_on_the_results": {"notes": ["The remaining notes are on the crystal's structure and ground state.", "The crystal's relaxation began in space group C2/m with 11 atoms in the primitive cell, and didn't keep that symmetry.", "Another structure of this formula, one from the Materials Project in space group Fd-3m, lies 23 meV per atom below the crystal.", "The magnetic order is undecided, since the lowest states are too close to rank with confidence.", "The gap depends on the order: in r²SCAN+U and on the same k-points, another state, with opposed spins and no net moment, has a gap that is 0.13 eV wider.", "The electrons with a U may settle in several states, and this is the lowest that a search found in this cell."]}, "run_times": {"this_property": ["Our DFT code, r²SCAN+U single point with density of states (44 atoms, 90 k-points, 352-point k-mesh for the density of states, spin-polarised): 40 min on 16 vCPUs (AMD EPYC)."]}}